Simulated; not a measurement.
{"formula": "La6CuIn3", "space_group": "Pnnm", "property": "Bader charges", "method": {"name": "r²SCAN, with Bader's analysis of the density", "program": "our DFT code", "known_error": "In our tests on over 100 crystals, our DFT code's and VASP's mean charges of an element differed by 0.01 e in the median, and by about 0.3 e at most, in perchlorates, where our DFT code's match a calculation with all the electrons."}, "notes": ["Sites are numbered by element in the order of the structure's list, and are given only where an element's atoms differ by 0.05 e or more.", "A Bader charge is not an oxidation state: in a salt it's usually smaller, and in an alloy it also counts how the atoms share the space.", "Our own script averages the atoms' charges, and gives any maximum of the density on a bond between two like atoms of a non-metal or metalloid to those atoms.", "Electrons between the atoms, as in an electride, count as an atom's unless the density has a maximum there."], "values": {"mean_charges_e": {"La": 1.07, "Cu": -1.58, "In": -1.61}, "charges_of_unlike_sites_e": {"In1": -1.57, "In2": -1.64}, "mean_basin_volumes_Å3": {"La": 27.7, "Cu": 26.8, "In": 41.0}}, "structure": {"cell": {"a": 9.683, "b": 11.564, "c": 5.646}, "sites": [["La", "4g", -0.0007, 0.2317, 0], ["La", "4g", 0.3283, 0.9511, 0], ["La", "4g", 0.3396, 0.5578, 0], ["Cu", "2a", 0, 0, 0], ["In", "2c", 0, 0.5, 0], ["In", "4g", 0.333, 0.2547, 0]], "relaxed_in": "r²SCAN", "starting_structure": "a calculated one from the Alexandria database"}, "ground_state": {"method": "r²SCAN", "program": "our DFT code", "energy_above_hull_meV_per_atom": 74, "magnetic_order": "none"}, "run_times": {"this_property": ["Our DFT code, r²SCAN single point with Bader charges (20 atoms, 144 k-points): 72 s on 16 vCPUs (Intel Xeon)."]}}